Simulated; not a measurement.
{"formula": "V2N", "space_group": "P-31m", "property": "plasma frequency and Fermi velocity", "method": {"name": "r²SCAN", "program": "The DFT code and BoltzTraP2 26.3.1", "known_error": "In our tests on 28 metals, its plasma frequencies missed the measured ones by 13% in the median and were mostly too high, most of all in the magnets Fe and FeSn, at 1.7 and 2.6 times the measured."}, "notes": ["BoltzTraP2 interpolated the bands from 280 irreducible k-points. The sums over the Fermi surface are at 300 K, without spin–orbit coupling. The plasma frequency is Drude's, unscreened. All electrons are taken to have one mean free path λ, which isn't calculated. Correlations that make electrons heavier are left out."], "values": {"plasma_frequency_eV": 3.5, "rms_fermi_velocity_1e5_m_per_s": 3.03, "resistivity_times_mean_free_path_1e-16_ohm_m2": 12.7, "lowest_plasma_frequency_eV": 3.25, "highest_plasma_frequency_eV": 3.95, "resistivity_times_mean_free_path_along_best_axis_1e-16_ohm_m2": 9.98, "resistivity_times_mean_free_path_along_worst_axis_1e-16_ohm_m2": 14.6}, "structure": {"cell": {"a": 4.874, "c": 4.519}, "sites": [["V", "6k", 0.3371, 0, 0.2455], ["N", "1a", 0, 0, 0], ["N", "2d", "1/3", "2/3", 0.5]], "relaxed_in": "r²SCAN", "starting_structure": "a calculated one from the Materials Project"}, "ground_state": {"method": "r²SCAN", "program": "dft", "energy_above_hull_meV_per_atom": 0, "magnetic_order": "none"}, "notes_on_the_results": {"notes": ["The plasma frequency is 3.25 eV in the ab plane and 3.95 along c, with a root mean square of 3.50.", "The resistivity times λ is 14.6 × 10⁻¹⁶ Ω m² in the ab plane and 9.98 along c, with a harmonic mean of 12.7."]}, "run_times": {"this_property": ["r²SCAN single point with band energies (9 atoms, 576 k-points, bands at 116 k-points): 12 s on 4 vCPUs (AMD EPYC).", "r²SCAN single point with band energies, 2 runs (9 atoms, 576 k-points): 6 s (bands at 280 k-points) and 15 s (bands at 320 k-points) on 16 vCPUs (AMD EPYC).", "BoltzTraP2, band interpolation and Boltzmann transport, 2 runs (9 atoms, 7 bands): 5 s (116 irreducible k-points) and 5 s (280 irreducible k-points) on 4 vCPUs (AMD EPYC).", "Together these used 7.1 vCPU-minutes."]}}